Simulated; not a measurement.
{"property": "binding of a point defect to a dislocation", "host": "InP", "host_structure": "zinc-blende", "dislocation": "perfect 60° dislocation", "burgers_vector": "1/2⟨110⟩, 4.18 Å long", "line": "⟨110⟩", "glide_plane": "{111}", "core": "In core", "form": "glide set, with a 5/7 ring and a single period (rings as seen along the line)", "defect": "C in place of In", "series": ["Substitutes for In, and its vacancy, at the perfect 60° dislocation (In core) in InP, by defect", "C in place of In at the dislocations of InP, by dislocation"], "definition": "The defect's energy in the perfect crystal less that at its best place found at the core, each over the same cell without it, so that a positive value means attraction. The defect is defined by the atoms added and removed, and may take any shape. The main value has the Fermi level at the middle of each method's own gap, and on each side the charge that HSE06 makes stable there, among those found. The cores' own bands keep their filling. The guest has left its site and is bonded to In, as when it changes places with a neighbour, both at the core and in the perfect crystal. No start had the guest and that neighbour far apart, which may be lower still.", "cell": "A periodic cell of 576 atoms, 16.7 Å long along the line, has two straight dislocations of opposite sign. Each lies 20 Å from the nearest other, and the cell was strained to cancel its mean stress, except along the line. They were begun undissociated, and the cell is too small for widely split partials. The two cores are chemically unlike, and can carry opposite charges, which shifts each one's electrostatic potential. One dislocation takes the defect.", "method": "Plane-wave PAW DFT in our DFT code, at 0 K, with no vibrations or spin–orbit coupling. Every run has a cutoff of 330 eV (the middle of its fade, and below the program's default for many elements) and Gaussian smearing of 0.01 eV. r²SCAN relaxed the structures, at its own lattice. The values in HSE06 and a dielectric-dependent r²SCAN hybrid (10.3% exact exchange, which is 1/ε∞ in r²SCAN) are single points on those. Each supercell's energy follows our DFT code's search for lower electronic states, magnetic ones included. The reference is a perfect supercell of 576 atoms with the same length along the line. Forces are under 0.02 eV/Å, at the k-point (¼, ¼, ¼). Charged cells have Kumagai and Oba's correction, with r²SCAN's static permittivity (a mean of 12.7), and the two cells are aligned by the potential at the atoms farthest from the cores. A charge counts only where our own test finds its carriers bound to the defect, and not spread through the cell or along a core. A carrier that only a hybrid's own relaxation would trap is missed.", "search": "At the core the learned potential PET-MAD made 56 relaxations, from unlike sites and from random leaps. At each charge of the main search another learned potential relaxed 36 starts. DFT relaxed 28 structures: the lowest of those and some sites picked for their strain or bonding, and at other charges its own lowest and some with a bond opened, and some in which the guest had changed places with a neighbour, on selected bonds only. The perfect crystal was searched likewise, with 15 in DFT, some from such a change of places.", "known_errors": "This kind of calculation missed its small check against measurements. In Si, r²SCAN binds neutral O 44% and neutral B 90% more strongly than measured, and neutral Au 53% more weakly, though measurements average over sites. A weaker check of sites, mostly against images of nitride alloys, passed with 9 of 10: in eight cases in GaN, AlN and diamond (four from one experiment) r²SCAN puts the solute on the observed side of the core, as its size alone would, and in GaN it picks the dislocation that gathers more Al, but not the one that gathers more Mg. Binding energies in other hosts, and the charge levels, are unchecked. In 15 repeats, a cell with 1.8 times the atoms changed r²SCAN's binding by 0.025 eV (3%) on average, and by up to 0.08 eV (20%) for a charged dopant in GaAs. In 5, a longer line changed it by 0.016 eV (1%) on average. In 29 random cases, two searches from different seeds, one twice as wide and neither with exchanges of atoms, gave main values within 0.05 eV in 25. For a vacancy and an interstitial in SiC they differed by 0.6 and 0.7 eV (19 and 66%). In 6 cases the energy at some charge differed by over 0.1 eV, so the other charges and the levels are less sure. On 67 bindings in 14 semiconductors, r²SCAN in VASP differed by 0.024 eV (2%) on average, and at most by 0.18 eV (43%), for Cu in InP. That leaves out five in which VASP ended in another spin state, and those in which it gave no value. In 58 tests of r²SCAN, PBEsol and RPBE on small cells, these settings gave forces within 0.5% of those at 600 eV with the default cores.", "doubts": ["A charged defect's binding here includes the electrostatic potential of a charged line, which depends on the distance to the other core, and in a real crystal on its screening."], "charge": {"at_the_core": -1, "in_the_perfect_crystal": 1}, "binding_energy_eV": {"r²SCAN": 2.17, "HSE06": 2.07, "dielectric-dependent r²SCAN hybrid": 2.23}, "agreement": "All find attraction. They span 0.16 eV, or 7% of their mean size.", "by_charge": {"+1": {"r²SCAN at the core": "2 P + 1 In at 1.77–2.39 Å, 0.0 μB", "r²SCAN in the perfect crystal": "1 P + 3 In at 1.79–2.36 Å, 0.0 μB", "binding_eV": {"r²SCAN": 1.48, "HSE06": 1.47}}, "0": {"r²SCAN at the core": "1 P + 3 In at 1.78–2.29 Å, 1.0 μB", "r²SCAN in the perfect crystal": "3 P at 1.86 Å, 1.0 μB", "binding_eV": {"r²SCAN": 2.47, "HSE06": 2.46}}, "−1": {"r²SCAN at the core": "1 P + 3 In at 1.80–2.27 Å, 0.0 μB", "r²SCAN in the perfect crystal": "3 P at 1.83 Å, 0.0 μB", "binding_eV": {"r²SCAN": 3.12, "HSE06": 3.18}}, "−2": {"r²SCAN at the core": "leaves electrons in a band", "r²SCAN in the perfect crystal": "leaves electrons in a band"}, "−3": {"r²SCAN at the core": "leaves electrons in a band", "r²SCAN in the perfect crystal": "leaves electrons in a band"}}, "charge_levels": {"about": "Transitions between the charges that count, in eV above the perfect crystal's valence edge, so with no shallow, hydrogen-like ones. HSE06 has only the charges that r²SCAN makes stable, or nearly so, in or near its gap, at the core or in the crystal. The core's are given only within the window in which the clean core stays neutral, as judged by the clean array's bands and by opening or forming a bond to trap two carriers, with like trials of one.", "r²SCAN": {"crystal's_gap": 1.03, "in_the_perfect_crystal": {"+1/0": 0.95}, "window": [0.22, 0.89], "at_the_core": {"0/−1": 0.38}, "binding_eV_with_the_Fermi_level_at_the_window's_ends": [1.74, 2.92]}, "HSE06": {"crystal's_gap": 1.36, "in_the_perfect_crystal": {"+1/0": 1.19, "0/−1": 1.28}, "window": [0.24, 1.2], "at_the_core": {"0/−1": 0.56}, "binding_eV_with_the_Fermi_level_at_the_window's_ends": [1.51, 3.1]}}, "by_place": {"about": "r²SCAN's binding at each unlike place that it relaxed, with the charge +1 there and in the perfect crystal. It leaves out 3 where the defect didn't hold that charge or the other dislocation changed, which may be lower. In the crystal the guest has changed places with a neighbour, so a place where it has kept its site is omitted, unless that is the best. Where the guest has left its site, x and y are its own, and the volume is that site's.", "columns": ["x from the core's middle (Å)", "y", "the clean site's volume (% over the crystal's)", "nearest atoms", "binding (eV)"], "rows": [[-0.2, 1.4, 22.7, "2 P + 1 In at 1.77–2.39 Å", 1.48], [3.1, 3.1, 2.7, "1 P + 3 In at 1.77–2.34 Å", 1.19], [-0.6, 3.7, -5.5, "1 P + 3 In at 1.75–2.34 Å", 1.18]]}, "structures_in_r²SCAN": {"about": "Of the main states. Atoms are given in Å from the guest, with z along the line, and at the core y normal to {111}. The crystal's nearest neighbours are 2.56 Å apart. A Löwdin charge depends on its basis, and suits only a comparison of the two places.", "clean_core": {"period_ang": 4.18, "in_8.35_ang_of_line": {"rings_of_3_4_5_or_7_atoms": {"5": 2, "7": 6}, "atoms_without_their_four_usual_neighbours": {"In bonded to 1 In and 2 P": 2, "In bonded to 1 In and 3 P": 2}}, "shortest_and_longest_bonds_ang": {"In–P": [2.48, 2.73], "In–In": [2.75, 2.75]}, "least_and_greatest_bond_angle_deg": [92, 144]}, "at_the_core": {"ang_from_the_core's_middle": 3.4, "side": "the extra half-plane's (compressed)", "clean_site's_Voronoi_volume_percent_over_the_crystal's": 22.7, "clean_site's_neighbours": {"In": 1, "P": 2}, "electron's_potential_energy_at_the_clean_site_over_the_far_atoms'_eV": -0.26, "nearest_atoms": "1 P + 3 In at 1.80–2.27 Å", "ang_off_its_site": 2.41, "host_atoms_that_moved_over_0.3_bonds": 1, "Lowdin_charge_e": -0.81, "moment_added_to_the_cell_muB": 0.0, "charge_correction_eV": 0.05, "shape": "The guest has left its site and is bonded to In, as when it changes places with a neighbour. The clean site is the one that it has left.", "atoms": ["C 0.00 0.00 0.00", "P 0.29 -1.77 -0.10", "In -0.99 0.79 1.83", "In -1.01 0.85 -1.83", "In 2.08 0.87 -0.23", "P -1.42 -3.13 0.52", "In 2.58 -2.33 1.33", "P 3.35 0.05 1.80", "P -3.37 -0.07 -1.83", "In 0.40 -2.32 -3.04", "P -0.01 0.02 -4.06", "P -3.36 -0.01 2.29", "P -0.02 0.07 4.09", "P -1.19 3.33 2.06", "P 2.30 3.39 -0.19", "P 3.42 0.00 -2.28", "P -1.20 3.38 -2.03", "In -2.99 -2.59 -1.52", "In -2.88 -2.50 2.57"]}, "in_the_perfect_crystal": {"nearest_atoms": "1 P + 3 In at 1.79–2.36 Å", "ang_off_its_site": 2.15, "host_atoms_that_moved_over_0.3_bonds": 1, "Lowdin_charge_e": -0.81, "moment_added_to_the_cell_muB": 0.0, "charge_correction_eV": 0.06, "shape": "The guest has left its site and is bonded to In, as when it changes places with a neighbour.", "atoms": ["C 0.00 0.00 0.00", "P 0.00 -1.79 0.00", "In 2.13 1.02 0.00", "In -1.06 1.02 1.85", "In -1.06 1.02 -1.85", "P -2.08 -2.80 0.00", "P 1.04 -2.79 1.81", "P 1.04 -2.79 -1.81", "P -3.56 0.43 2.06", "P -3.56 0.43 -2.06", "P 3.56 0.43 -2.06", "P 3.56 0.43 2.06", "P 0.00 0.43 4.12", "P 0.00 0.43 -4.12", "P -1.16 3.64 2.02", "P -1.16 3.64 -2.02", "P 2.34 3.64 0.00"]}}, "run_times": ["r²SCAN relaxation of the host alone in the dipole's cell, with a search for lower electronic states, in our DFT code (576 atoms): 53 s on one H200.", "a search of a defect's sites and shapes, with the learned potential PET-MAD, 2 runs (576 atoms): 377 to 444 s each on 16 vCPUs (AMD EPYC).", "r²SCAN relaxation of the defect in the dipole's cell, with a search for lower electronic states, in our DFT code, 28 runs (576 atoms): 52 to 368 s each on one H100.", "relaxations with a learned potential, and not DFT, 10 runs (576 atoms): 3 to 17 s each on one shared H100.", "r²SCAN relaxation of the host after the guest has left, in the dipole's cell, with a search for lower electronic states, in our DFT code, 5 runs (576 atoms): 55 to 64 s each on one H100.", "HSE06 single point of the defect in the dipole's cell, with a search for lower electronic states, in our DFT code, 3 runs (576 atoms): 113 to 135 s each on one H100.", "HSE06 single point of the host alone in the dipole's cell, with a search for lower electronic states, in our DFT code (576 atoms): 116 s on one H100.", "r²SCAN relaxation of carriers that the clean core traps, in the dipole's cell, with a search for lower electronic states, in our DFT code, 6 runs (576 atoms): 145 to 476 s each on one H100.", "HSE06 single point of carriers that the clean core traps, in the dipole's cell, with a search for lower electronic states, in our DFT code, 3 runs (576 atoms): 125 to 128 s each on one H100.", "dielectric-dependent r²SCAN hybrid single point of the defect in the dipole's cell, with a search for lower electronic states, in our DFT code (576 atoms): 159 s on one H100.", "dielectric-dependent r²SCAN hybrid single point of the host alone in the dipole's cell, with a search for lower electronic states, in our DFT code (576 atoms): 153 s on one H100.", "r²SCAN relaxation of the host alone in the perfect supercell, with a search for lower electronic states, in our DFT code (576 atoms): 46 s on one H100.", "r²SCAN relaxation of the defect in the perfect supercell, with a search for lower electronic states, in our DFT code, 9 runs (576 atoms): 52 to 161 s each on one H200.", "r²SCAN relaxation of the defect in the perfect supercell, with a search for lower electronic states, in our DFT code, 6 runs (576 atoms): 52 to 140 s each on one H100.", "HSE06 single point of the defect in the perfect supercell, with a search for lower electronic states, in our DFT code (576 atoms): 132 s on one H100.", "HSE06 single point of the host alone in the perfect supercell, with a search for lower electronic states, in our DFT code (576 atoms): 111 s on one H200.", "HSE06 single point of the defect in the perfect supercell, with a search for lower electronic states, in our DFT code, 2 runs (576 atoms): 122 s each on one H200.", "dielectric-dependent r²SCAN hybrid single point of the defect in the perfect supercell, with a search for lower electronic states, in our DFT code (576 atoms): 165 s on one H100.", "dielectric-dependent r²SCAN hybrid single point of the host alone in the perfect supercell, with a search for lower electronic states, in our DFT code (576 atoms): 148 s on one H200."]}